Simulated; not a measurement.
{"formula": "Sr2Pd12Sb7", "space_group": "P-3", "property": "Bader charges", "method": {"name": "r²SCAN, with Bader's analysis of the density", "program": "our DFT code", "known_error": "In our tests on over 100 crystals, our DFT code's and VASP's mean charges of an element differed by 0.01 e in the median, and by about 0.3 e at most, in perchlorates, where our DFT code's match a calculation with all the electrons."}, "notes": ["Sites are numbered by element in the order of the structure's list, and are given only where an element's atoms differ by 0.05 e or more.", "A Bader charge is not an oxidation state: in a salt it's usually smaller, and in an alloy it also counts how the atoms share the space.", "Our own script averages the atoms' charges, and gives any maximum of the density on a bond between two like atoms of a non-metal or metalloid to those atoms.", "Electrons between the atoms, as in an electride, count as an atom's unless the density has a maximum there.", "The values leave out spin–orbit coupling."], "caution": "The crystal's structure or ground state is in some doubt; see the notes after the results.", "values": {"mean_charges_e": {"Sr": 1.42, "Pd": -0.38, "Sb": 0.25}, "charges_of_unlike_sites_e": {"Pd1": -0.47, "Pd2": -0.29, "Sb1": 0.56, "Sb2": 0.2}, "mean_basin_volumes_Å3": {"Sr": 18.8, "Pd": 19.4, "Sb": 21.5}}, "structure": {"cell": {"a": 10.556, "c": 4.362}, "sites": [["Sr", "2d", "1/3", "2/3", 0.2617], ["Pd", "6g", 0.0569, 0.4337, 0.74], ["Pd", "6g", 0.1199, 0.2541, 0.2864], ["Sb", "1a", 0, 0, 0], ["Sb", "6g", 0.1082, 0.7059, 0.7681]], "relaxed_in": "r²SCAN", "starting_structure": "a calculated one from the Alexandria database"}, "ground_state": {"method": "r²SCAN", "program": "our DFT code", "energy_above_hull_meV_per_atom": 8, "magnetic_order": "none"}, "notes_on_the_results": {"notes": ["The remaining notes are on the crystal's structure and ground state.", "The crystal lies 8 meV per atom above another structure of this formula, one built by analogy with a form of Sr₂Pd₁₂Si₇, in space group P-6."]}, "run_times": {"this_property": ["Our DFT code, r²SCAN single point with Bader charges (21 atoms, 300 k-points): 39 s on 16 vCPUs (Intel Xeon)."]}}